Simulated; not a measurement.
{"formula": "CsCd2ScBr8", "space_group": "C2/m", "property": "electric field gradients and quadrupole couplings", "method": {"name": "r²SCAN+rVV10", "program": "dft", "known_error": "In our tests on 74 crystals, 83 quadrupole couplings of various elements lay typically 10% from the measured ones, and within 25% four times in five, though small ones can be far off."}, "notes": ["The gradients are for atoms at rest. Vzz is the tensor's principal value of largest size. A coupling is the size of eQVzz/h, for the isotope's tabulated quadrupole moment Q (Stone, IAEA, INDC(NDS)-0833, 2021). A site's number counts its element's sites in the structure's order.", "The remaining notes are on the crystal's structure and ground state.", "The gap of a halide in r²SCAN+rVV10 is typically 25 to 35% too narrow, by our tests."], "caution": "Some of these results are doubtful; see the notes after them.", "structure": {"cell": {"a": 11.17, "b": 7.504, "c": 9.832, "beta": 101.33}, "sites": [["Cs", "2a", 0, 0, 0], ["Cd", "4i", 0.3823, 0, 0.7072], ["Sc", "2c", 0, 0, 0.5], ["Br", "4i", 0.2294, 0, 0.4685], ["Br", "4i", 0.3235, 0, 0.9416], ["Br", "8j", 0.0496, 0.2452, 0.6968]], "relaxed_in": "r²SCAN+rVV10", "starting_structure": "a calculated one from the Alexandria database"}, "values": {"sites": {"Cs": {"Vzz_1e21_V_per_m2": -6.26, "asymmetry": 0.76, "isotope": "133Cs", "quadrupole_coupling_size_MHz": 0.519, "highest_NQR_line_MHz": 0.104}, "Cd": {"Vzz_1e21_V_per_m2": -9.54, "asymmetry": 0.56}, "Sc": {"Vzz_1e21_V_per_m2": 0.29, "asymmetry": 0.83, "isotope": "45Sc", "quadrupole_coupling_size_MHz": 1.56, "highest_NQR_line_MHz": 0.31}, "Br1": {"Vzz_1e21_V_per_m2": 21.5, "asymmetry": 0.85, "Vzz_axis": "at 13° to its shortest bond (to Cd)", "isotope": "79Br", "quadrupole_coupling_size_MHz": 160, "highest_NQR_line_MHz": 89.1}, "Br2": {"Vzz_1e21_V_per_m2": 32.2, "asymmetry": 0.12, "Vzz_axis": "towards a neighbouring Cd", "isotope": "79Br", "quadrupole_coupling_size_MHz": 241, "highest_NQR_line_MHz": 121}, "Br3": {"Vzz_1e21_V_per_m2": 18.1, "asymmetry": 0.7, "Vzz_axis": "at 43° to its shortest bond (to Sc)", "isotope": "79Br", "quadrupole_coupling_size_MHz": 135, "highest_NQR_line_MHz": 72.9}}}, "ground_state": {"method": "r²SCAN+rVV10", "program": "dft", "energy_above_hull_meV_per_atom": 87, "magnetic_order": "none"}, "notes_on_the_results": {"notes": ["By Löwdin's projections, Br1's p orbital along the axis of Vzz holds 1.75 electrons, and the two across it 1.88 each on average; Br2's p orbital along the axis of Vzz holds 1.72 electrons, and the two across it 1.93 each on average; Br3's p orbital along the axis of Vzz holds 1.77 electrons, and the two across it 1.86 each on average. These counts move charge from anions to cations, so they compare only between sites with like neighbours, and to about 0.03 electron. In our tests such counts followed large changes of a gradient, but not always those of about 10%.", "Where the asymmetry is near 1, Vzz's sign and axis say little."]}, "run_times": {"this_property": ["r²SCAN+rVV10 single point with electric field gradients (12 atoms, 100 k-points): 14 s on 16 vCPUs (Intel Xeon).", "r²SCAN+rVV10 single point (12 atoms, 100 k-points): 16 s on 16 vCPUs (Intel Xeon).", "Together these used 8.0 vCPU-minutes."]}}